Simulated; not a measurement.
{"formula": "TiV3B4", "space_group": "Pmm2", "property": "optical response and colour of a metal", "method": {"name": "r²SCAN", "program": "dft", "known_error": "In our tests on 21 metals, its reflectance near 633 nm missed the measured one by 4 percentage points in the median, but by 19 to 28 in copper, TiN and AuAl₂, and in an earlier test by 38 in VN."}, "notes": ["The spectrum is that of independent particles, without local fields or spin–orbit coupling. The free electrons' damping isn't calculated, but taken as 0.1 eV. The transitions between bands are smeared by 0.1 eV, and their lifetimes, which would smooth peaks and dips, are left out.", "A reflectance is a flat surface's at normal incidence, and the colour is that of its mirror reflection in daylight. They and ε are means over polarisations. The film is free-standing and has that mean ε, and the sunlight is AM1.5G. The sphere is far smaller than the wavelength, and a value for a range is a mean over photon energy.", "The lowest plasmon is taken as the first energy at which ε₁ rises through zero with an ε₂ under 2, or under 5 if that zero is sharp. The strongest peak of energy loss can lie far higher. Over 8 eV ε₁ often grazes zero, so the plasmon can be many eV wide, and another zero could have counted. Its energy hasn't been tested against measurement."], "values": {"unscreened_plasma_energy_of_free_electrons_eV": 3.48, "least_unscreened_plasma_energy_over_polarisations_eV": 2.93, "polarisation_of_plasmon_and_onset": "along a", "lowest_plasmon_eV": 22.87, "interband_onset_eV": null, "reflectance_percent": {"450 nm": 48, "550 nm": 48, "633 nm": 52, "650 nm": 53}, "permittivity_at_633_nm": {"ε1": 2.7, "ε2": 21}, "interband_ε2": {"0.5 eV": 47, "0.75 eV": 44, "1 eV": 38, "1.25 eV": 31, "1.5 eV": 26, "2 eV": 20, "3 eV": 18, "5 eV": 11}, "colour_CIELAB": {"L*": 75, "a*": 3, "b*": 0, "C*": 3}, "sunlight_absorbed_by_an_opaque_piece_percent": 45, "daylight_through_a_10_nm_film_percent": 24, "width_of_hyperbolic_range_eV": 0.0, "absorption_of_a_small_sphere_in_water_um2_per_um3": {"400 to 700 nm": 12, "700 to 1350 nm": 4.8}, "mean_interband_ε2_from_800_to_2500_nm": 37}, "structure": {"cell": {"a": 2.982, "b": 3.072, "c": 8.151}, "sites": [["Ti", "1a", 0, 0, 0], ["V", "1b", 0, 0.5, 0.4979], ["V", "1c", 0.5, 0, 0.7003], ["V", "1d", 0.5, 0.5, 0.21], ["B", "1a", 0, 0, 0.2925], ["B", "1b", 0, 0.5, 0.7833], ["B", "1c", 0.5, 0, 0.4149], ["B", "1d", 0.5, 0.5, 0.9032]], "relaxed_in": "r²SCAN", "starting_structure": "a guess, made by putting other elements into another crystal's structure, and relaxing or resizing it with learned potentials"}, "ground_state": {"method": "r²SCAN", "program": "dft", "energy_above_hull_meV_per_atom": 10, "magnetic_order": "none"}, "notes_on_the_results": {"notes": ["The free electrons' plasma energy is 3.48 eV (4.1 along a, 3.3 along b and 2.9 along c). The plasmon is given for light polarised along a, where the crystal conducts best. That polarisation's ε₁ first rises through zero at 1.74 eV, but with an ε₂ of 18 that is too damped to count as a plasmon. The lowest zero that is sharp, or has little loss, is the plasmon at 22.87 eV.", "For light polarised along a, the ε₂ of the transitions between bands is already over 1 at 0.3 eV, the lowest energy that is looked at, so no onset is given. A clear window, in which it stays under 1 just above the plasmon, is looked for only where the plasmon lies under 5 eV.", "At 633 nm, depending on the polarisation, it reflects 47% along a, 53% along b and 56% along c, a contrast of 10 points by the unrounded values.", "The absorption of a small sphere of it in water has no strong, clear peak between 0.5 and 5 eV, but rises to 47 μm² per μm³ by 5 eV. The sphere's plasmon needs ε₁ near −3.5 and a small ε₂.", "From 3.51 eV to 4.88 eV, ε₁ is negative for one polarisation and positive for another, and that is the widest of several such stretches. But to count as hyperbolic it has to be larger in size than ε₂ in both, and no such range is 0.05 eV wide. Within that stretch it comes nearest at 4.00 eV, where ε is 1.1 + 15i along a, −5.2 + 16i along b and 2.8 + 12i along c."]}, "run_times": {"this_property": ["r²SCAN single point with independent-particle optics (8 atoms, 792 k-points, 396-point k-mesh for the optics, 80 bands, k·p interpolation between the k-points): 46 s on 4 vCPUs (AMD EPYC)."]}}